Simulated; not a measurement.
{"formula": "C2H8N4O6Zn", "space_group": "P-1", "property": "refractive index and optical absorption", "method": {"name": "r²SCAN+rVV10 by independent particles, moved to HSE06's gap, without excitons, local fields, phonons or spin–orbit coupling", "program": "dft", "known_error": "In our tests on three crystals of molecules or rare-gas atoms the refractive index was 6 to 9% too high, partly because their relaxed cells are denser than the measured ones."}, "notes": ["Local fields, which are strong in a molecule or a molecular ion, would lower the index most along its bonds, and can halve the birefringence, though they hardly changed a carbonate's.", "The onsets rest on HSE06's gap, which is too narrow in such crystals, and leave out excitons, which lower a real edge and so take back much of that error, or reverse it. In our two tests, that gap lay 0.3 and 0.4 eV above the measured edge of absorption.", "Coordinates of k are in the reciprocal axes of the conventional cell.", "The remaining notes are on the crystal's structure and ground state.", "In a crystal of molecules, the gap in r²SCAN+rVV10 was typically 35 to 45% narrower than by G₀W₀ in our tests."], "values": {"refractive_index_at_long_wavelengths": 1.6, "electronic_permittivity": 2.57, "refractive_index_at_589_nm": 1.62, "refractive_index_at_589_nm_by_polarisation": {"at 24° from b": 1.46, "at 67° from b": 1.68, "at 33° from a": 1.7}, "birefringence_at_long_wavelengths": 0.224, "birefringence_at_589_nm": 0.236, "abbe_number": 50, "onset_of_direct_absorption_at_1_per_μm_eV": 5.93, "onset_above_band_gap_eV": 0.06, "onset_of_direct_absorption_at_10_per_μm_eV": 6.53, "direct_absorption_at_589_nm_per_μm": 0, "efficiency_of_an_ideal_solar_cell_0.5_μm_thick_by_direct_absorption_percent": 0.0}, "structure": {"cell": {"a": 7.065, "b": 7.38, "c": 8.748, "alpha": 96.11, "beta": 113.56, "gamma": 108.05}, "sites": [["Zn", "2i", 0.2434, 0.3029, 0.2698], ["C", "2i", 0.3399, 0.5443, 0.7582], ["C", "2i", 0.4976, 0.6909, 0.9276], ["O", "2i", 0.0931, 0.8621, 0.8559], ["O", "2i", 0.1851, 0.5479, 0.2002], ["O", "2i", 0.2855, 0.0494, 0.328], ["O", "2i", 0.3031, 0.2328, 0.0494], ["O", "2i", 0.3451, 0.0015, 0.6465], ["O", "2i", 0.4281, 0.7316, 0.0331], ["N", "2i", 0.0674, 0.3213, 0.5416], ["N", "2i", 0.1296, 0.4176, 0.7016], ["N", "2i", 0.2344, 0.3882, 0.5036], ["N", "2i", 0.4071, 0.5276, 0.6371], ["H", "2i", 0.0742, 0.5892, 0.2183], ["H", "2i", 0.1524, 1.0027, 0.9179], ["H", "2i", 0.1969, 0.8068, 0.9248], ["H", "2i", 0.2307, 0.61, 0.1217], ["H", "2i", 0.2021, 0.8918, 0.6112], ["H", "2i", 0.2994, 0.0448, 0.4437], ["H", "2i", 0.3862, 0.0902, 0.7559], ["H", "2i", 0.4228, 0.038, 0.3317]], "relaxed_in": "r²SCAN+rVV10", "starting_structure": "a measured one from the Crystallography Open Database"}, "ground_state": {"method": "r²SCAN+rVV10", "program": "dft", "energy_above_hull_meV_per_atom": 139, "magnetic_order": "none"}, "notes_on_the_results": {"notes": ["Every transition is moved up by 1.49 eV, which makes the least direct gap 5.90 eV, as in HSE06. The band gap in HSE06 is 5.86 eV, and without phonons nothing is absorbed between the two.", "The transition across r²SCAN+rVV10's least direct gap, at a point near k = (0.1, −0.5, 0.4), is weak: its Kane energy 2|p|²/m is 0.02 eV, as a mean over polarisations. The first transition at that point whose mean Kane energy is 1 eV or more lies 1.00 eV higher.", "Some polarisation reaches 1 per μm at 5.90 eV, and at 6.12 eV all of them do, a spread of 0.21 eV. The first polarisation lies at 34° from b and the last at 47° from c, 85° apart. In between, the strongest absorption falls back to 1.5 per μm, at 6.03 eV.", "Up to 13 eV, the mean ε₂, smoothed by 0.1 eV, has peaks of 2.8 at 6.9 eV, 3.0 at 7.6 eV, 2.2 at 8.4 eV and 1.8 at 10.9 eV.", "The remaining notes are on the crystal's structure and ground state.", "Its volume ends 6% smaller than in the measured structure from which it began. The calculation leaves out thermal and zero-point expansion."]}, "run_times": {"this_property": ["HSE06 single point with band energies (42 atoms, 18 k-points, bands at 9 k-points): 31 s on 16 vCPUs (AMD EPYC).", "r²SCAN+rVV10 single point with independent-particle optics (42 atoms, 48 k-points, 181 bands, k·p interpolation between the k-points): 33 s on 16 vCPUs (AMD EPYC).", "r²SCAN+rVV10 single point with independent-particle optics (42 atoms, 48 k-points, 1 k-point for the optics, 62 empty bands): 22 s on 16 vCPUs (AMD EPYC).", "Together these used 23 vCPU-minutes."]}}